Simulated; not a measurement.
{"formula": "BaCoTeO6", "space_group": "C2", "property": "refractive index and optical absorption", "method": {"name": "r²SCAN+U by independent particles, moved to HSE06's gap, without excitons, local fields, phonons or spin–orbit coupling", "program": "dft", "known_error": "We have no test on magnets, and in our tests on 54 other crystals with direct gaps over 1.2 eV, it missed the refractive index measured below the gap by 3% on average."}, "notes": ["In a magnet one shift for all transitions is crude, and those within an ion's own shell, which colour many such crystals, are missing. If p, d or f levels of Te form a band edge, spin–orbit coupling mixes them, which can brighten a weak or forbidden transition, though not one that parity forbids, and can shrink the spread between polarisations.", "The onsets share the error of HSE06's gap. In our tests on 44 magnetic insulators of 3d metals, HSE06 missed the measured gap, mostly an edge of absorption, by 0.7 eV on average, and was usually too wide.", "The remaining notes are on the crystal's structure and ground state.", "The crystal's structure is within 0.1 Å of space group P312.", "In our tests on oxides, the gap in r²SCAN with a U missed measured ones by 0.5 eV on average, and was about as often too wide as too narrow.", "r²SCAN+U can choose the wrong magnetic order, or give one to a crystal that really has none.", "With a U, an order of the d orbitals can distort a crystal far more than it really does."], "caution": "The crystal's structure or ground state is in some doubt; see the notes after the results.", "structure": {"cell": {"a": 5.086, "b": 8.734, "c": 5.837, "beta": 90.56}, "sites": [["Ba", "2a", 0, 0, 0], ["Co", "2b", 0, 0.6698, 0.5], ["Te", "2b", 0, 0.3325, 0.5], ["O", "4c", 0.1124, 0.5029, 0.6855], ["O", "4c", 0.1875, 0.8032, 0.685], ["O", "4c", 0.1967, 0.1903, 0.6862]], "relaxed_in": "r²SCAN+U (U = 2.3 eV on Co)", "starting_structure": "a calculated one from the Alexandria database"}, "values": {"refractive_index_at_long_wavelengths": 2.07, "electronic_permittivity": 4.28, "refractive_index_at_589_nm": 2.17, "refractive_index_at_589_nm_by_polarisation": {"at 13° from c": 2.05, "at 13° from a": 2.22, "along b": 2.25}, "birefringence_at_long_wavelengths": 0.155, "birefringence_at_589_nm": 0.207, "abbe_number": 12, "onset_of_direct_absorption_at_1_per_μm_eV": 3.16, "onset_above_band_gap_eV": 0.02, "onset_of_direct_absorption_at_10_per_μm_eV": 3.49, "direct_absorption_at_589_nm_per_μm": 0, "efficiency_of_an_ideal_solar_cell_0.5_μm_thick_by_direct_absorption_percent": 3.0}, "ground_state": {"method": "r²SCAN+U", "program": "dft", "energy_above_hull_meV_per_atom": 3, "magnetic_order": "antiferromagnetic"}, "notes_on_the_results": {"notes": ["Every transition is moved up by 1.23 eV, which makes the least direct gap 3.14 eV, as in HSE06. That is also its band gap.", "The transition across r²SCAN+U's least direct gap is weak: its Kane energy 2|p|²/m is 0.07 eV, as a mean over polarisations. No transition at that point up to 3.0 eV higher has a mean Kane energy of 1 eV.", "Some polarisation reaches 1 per μm at 3.14 eV, and at 3.31 eV all of them do, a spread of 0.17 eV. The first polarisation lies along a and the last at 10° from c, 80° apart.", "Up to 10 eV, the mean ε₂, smoothed, has peaks of 4.9 at 4.2 eV and 3.7 at 6.4 eV.", "Sunlight (AM1.5G) offers 1.2 mA/cm² above the band gap of 3.14 eV, of which a film 500 nm thick on a mirror, with no reflection at its front, absorbs 1.1. With only the radiative loss of a perfect absorber with that gap, a film's efficiency would be 3.0%.", "The remaining notes are on the crystal's structure and ground state.", "The crystal's relaxation began in space group P312 with 9 atoms in the primitive cell, and didn't keep that symmetry."]}, "run_times": {"this_property": ["HSE06 single point with band energies (18 atoms, 36 k-points, bands at 4 k-points, spin-polarised): 79 s on 16 vCPUs (AMD EPYC).", "r²SCAN+U single point with independent-particle optics, 2 runs (18 atoms, 180 k-points, spin-polarised): 62 s (1 k-point for the optics, 47 empty bands) and 20 min (76 empty bands) on 16 vCPUs (AMD EPYC).", "Together these used 6.0 vCPU-hours."]}}